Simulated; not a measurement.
{"material": "amorphous CaHfO₃ on Si", "family": "amorphous insulators on silicon, germanium and other cubic channels", "design": {"channel": "Si", "host": "Hf", "guest": "Ca", "share": 0.5, "nitrogen": 0}, "what": "one cell of amorphous CaHfO₃", "formula": "Ca21Hf21O63", "method": "Quenched from the melt with the learned potential PET-MAD, which also gave the vibrations, and relaxed with its cell in r²SCAN (our DFT code). The gap with vibrations is from one snapshot, so its difference from the gap at rest is noisy. A gap is at Γ. It passes over one filled level for every 20 anions, and up to as many empty ones that are spread over fewer than ten atoms. The optical permittivity is from r²SCAN in VASP.", "check_against_measurements": {"summary": "This method failed its check, against internal photoemission from one group on 12 channels and photoemission from seven groups on silicon. Between channels, a change in the insulator's conduction edge over the channel's valence edge was 0.68 eV off (root mean square), where 0.5 was allowed and predicting no change gives 0.70. A change of insulator was 0.69 eV off for electrons, against 0.64, and 0.87 for holes, against 0.92. Without silica, both were about twice as far off as predicting no change. Against internal photoemission, the conduction edges of insulators other than silica lay 0.5 eV too low on silicon, on average, and 0.5 eV too high on germanium. Barriers for holes were 0.7 eV too high on average, and Al₂O₃'s and HfO₂'s on silicon 0.9 to 2.3 eV too high. Nine of the alloy channels weren't compared, SiGe among them. The channel's gap, which the barrier for electrons subtracts, is unchecked, as are the density, the permittivity and the bonds.", "properties": {}}, "caveats": ["By our own rule, a cell is partly crystallised if its cations' strongest Bragg peak is over half a perfect crystal's. Glassy ones have 0.15 to 0.4 of it, and some lie between.", "The hybrid's gaps of these glasses can miss those of real films by about 2 eV either way. Silica's is 9.9 eV against a measured 8.9 (Afanas'ev and Stesmans, 2000)."], "quench_ps": 13.8, "partly_crystallised": false, "density_g_cm3": 6.316, "optical_permittivity_zz": 3.695, "gap_ev": {"r2scan": 4.318, "hse06": 5.309, "dielectric_dependent_pbe0": 6.234, "dielectric_dependent_pbe0_with_vibrations": 6.012}, "cations": {"Ca": {"anions_around": 6.143, "median_bond_angstrom": 2.348}, "Hf": {"anions_around": 5.81, "median_bond_angstrom": 2.09}}, "largest_force_left_ev_angstrom": 0.031, "structure_from_learned_potential": {"lattice_angstrom": [[11.415, 0.0, 0.0], [0.0, 11.415, 0.0], [0.0, 0.0, 11.415]], "sites_fractional": [["O", 0.0682, 0.8767, 0.2074], ["Hf", 0.3432, 0.4765, 0.4912], ["O", 0.9867, 0.0748, 0.0704], ["O", 0.3775, 0.7575, 0.5072], ["O", 0.7635, 0.0522, 0.9301], ["O", 0.6411, 0.8073, 0.5104], ["Ca", 0.0712, 0.2228, 0.6854], ["Ca", 0.5548, 0.2921, 0.3625], ["Hf", 0.3944, 0.5691, 0.1672], ["Ca", 0.4974, 0.8656, 0.6351], ["Ca", 0.4887, 0.1564, 0.5998], ["Ca", 0.9542, 0.1025, 0.8846], ["Ca", 0.5332, 0.7014, 0.3817], ["O", 0.719, 0.6052, 0.3932], ["O", 0.215, 0.6799, 0.7786], ["O", 0.8511, 0.5303, 0.8576], ["Ca", 0.6472, 0.9087, 0.8657], ["O", 0.9027, 0.8227, 0.4986], ["O", 0.6736, 0.2749, 0.9895], ["Hf", 0.0868, 0.4602, 0.1876], ["O", 0.3299, 0.6836, 0.0401], ["O", 0.8644, 0.0736, 0.6526], ["Hf", 0.2378, 0.0152, 0.6233], ["Ca", 0.4362, 0.8606, 0.1279], ["O", 0.4201, 0.5336, 0.3441], ["O", 0.4611, 0.3532, 0.5317], ["O", 0.7908, 0.7871, 0.7119], ["O", 0.76, 0.5167, 0.1508], ["O", 0.3, 0.7532, 0.2527], ["Hf", 0.143, 0.0375, 0.1369], ["Hf", 0.5225, 0.3726, 0.9468], ["Ca", 0.5763, 0.4431, 0.6612], ["O", 0.093, 0.1295, 0.2884], ["Hf", 0.8608, 0.4205, 0.7097], ["O", 0.4074, 0.2449, 0.9957], ["O", 0.354, 0.4461, 0.9007], ["O", 0.3822, 0.0049, 0.5133], ["O", 0.2606, 0.4474, 0.1464], ["Ca", 0.8815, 0.9024, 0.0627], ["O", 0.5175, 0.2885, 0.7828], ["Hf", 0.9222, 0.9027, 0.6854], ["O", 0.3152, 0.1487, 0.6987], ["Hf", 0.7717, 0.7096, 0.5364], ["Hf", 0.3358, 0.8901, 0.3777], ["O", 0.1309, 0.1201, 0.5222], ["Hf", 0.6549, 0.1102, 0.0691], ["O", 0.1718, 0.2997, 0.8346], ["Ca", 0.9713, 0.7352, 0.3194], ["O", 0.9486, 0.5474, 0.3982], ["O", 0.5612, 0.7431, 0.7868], ["Ca", 0.327, 0.3475, 0.7256], ["O", 0.8129, 0.7756, 0.2103], ["O", 0.767, 0.0308, 0.1711], ["Hf", 0.709, 0.6467, 0.8171], ["O", 0.5281, 0.9995, 0.0142], ["O", 0.8641, 0.0906, 0.398], ["O", 0.5964, 0.5158, 0.8556], ["O", 0.0719, 0.4253, 0.0154], ["O", 0.7298, 0.3162, 0.6464], ["O", 0.9557, 0.8985, 0.8591], ["Ca", 0.8532, 0.3939, 0.0043], ["O", 0.3876, 0.5453, 0.6418], ["O", 0.0809, 0.729, 0.9656], ["O", 0.1829, 0.8782, 0.491], ["O", 0.2943, 0.8781, 0.7245], ["O", 0.8992, 0.2911, 0.8206], ["Ca", 0.4116, 0.0927, 0.8654], ["Hf", 0.1764, 0.7583, 0.1132], ["Ca", 0.0672, 0.5629, 0.8594], ["Hf", 0.1898, 0.2321, 0.3971], ["O", 0.2093, 0.9163, 0.0068], ["O", 0.6411, 0.1428, 0.4818], ["Ca", 0.6981, 0.1828, 0.7923], ["Hf", 0.2374, 0.3369, 0.9874], ["O", 0.2074, 0.3565, 0.5492], ["Ca", 0.3879, 0.164, 0.1766], ["O", 0.5768, 0.1622, 0.2185], ["Ca", 0.0259, 0.9855, 0.4138], ["O", 0.7422, 0.5659, 0.6512], ["O", 0.3486, 0.2476, 0.3483], ["O", 0.9454, 0.3249, 0.557], ["Ca", 0.6688, 0.9988, 0.3451], ["Hf", 0.7046, 0.6766, 0.1292], ["O", 0.7548, 0.3272, 0.3823], ["Ca", 0.9029, 0.1739, 0.228], ["O", 0.0773, 0.63, 0.1914], ["O", 0.0659, 0.8012, 0.6749], ["O", 0.4999, 0.8902, 0.3173], ["O", 0.1007, 0.023, 0.749], ["O", 0.1192, 0.3851, 0.348], ["O", 0.208, 0.1896, 0.0816], ["Hf", 0.2276, 0.7317, 0.6049], ["O", 0.1859, 0.5905, 0.5033], ["O", 0.5573, 0.0308, 0.7438], ["O", 0.9274, 0.376, 0.2023], ["Hf", 0.813, 0.4707, 0.3146], ["Hf", 0.0592, 0.464, 0.5098], ["Ca", 0.3989, 0.6314, 0.8434], ["O", 0.0121, 0.5079, 0.6728], ["O", 0.7306, 0.7428, 0.9706], ["O", 0.5076, 0.4636, 0.0992], ["Hf", 0.1366, 0.8462, 0.8413], ["O", 0.5397, 0.6928, 0.1766], ["O", 0.2952, 0.9959, 0.2354], ["Hf", 0.8016, 0.1976, 0.5179]]}, "structure_after_r2scan": {"lattice_angstrom": [[11.626, 0.193, 0.031], [0.193, 11.15, -0.055], [0.031, -0.055, 11.358]], "sites_fractional": [["O", 0.0698, 0.8824, 0.213], ["Hf", 0.3364, 0.4611, 0.4742], ["O", 0.9842, 0.076, 0.0715], ["O", 0.3895, 0.7596, 0.5044], ["O", 0.7624, 0.0411, 0.9347], ["O", 0.6529, 0.8017, 0.5012], ["Ca", 0.0881, 0.2325, 0.6986], ["Ca", 0.568, 0.2897, 0.3643], ["Hf", 0.3966, 0.5662, 0.1627], ["Ca", 0.5057, 0.8642, 0.6303], ["Ca", 0.4889, 0.1572, 0.6032], ["Ca", 0.9489, 0.0936, 0.8804], ["Ca", 0.5326, 0.6953, 0.3801], ["O", 0.7005, 0.5805, 0.3977], ["O", 0.2082, 0.6813, 0.7741], ["O", 0.8471, 0.5238, 0.8594], ["Ca", 0.6437, 0.9048, 0.8676], ["O", 0.9042, 0.8094, 0.5007], ["O", 0.6703, 0.2685, 0.9848], ["Hf", 0.0897, 0.4567, 0.1865], ["O", 0.3304, 0.6839, 0.0384], ["O", 0.8616, 0.0612, 0.6579], ["Hf", 0.2405, 0.0124, 0.6316], ["Ca", 0.432, 0.8648, 0.1267], ["O", 0.4146, 0.5338, 0.3386], ["O", 0.4654, 0.3546, 0.5301], ["O", 0.7915, 0.7723, 0.7075], ["O", 0.7586, 0.5121, 0.1506], ["O", 0.3028, 0.763, 0.2506], ["Hf", 0.1417, 0.0472, 0.1366], ["Hf", 0.5215, 0.371, 0.9425], ["Ca", 0.5769, 0.4448, 0.6576], ["O", 0.0877, 0.137, 0.292], ["Hf", 0.8612, 0.4132, 0.7077], ["O", 0.3989, 0.2443, 0.9826], ["O", 0.3606, 0.4578, 0.9031], ["O", 0.3824, 0.0126, 0.5175], ["O", 0.2621, 0.4426, 0.1445], ["Ca", 0.8772, 0.9045, 0.0618], ["O", 0.5196, 0.2927, 0.7755], ["Hf", 0.9163, 0.8867, 0.676], ["O", 0.3122, 0.1572, 0.7002], ["Hf", 0.7771, 0.6895, 0.5291], ["Hf", 0.3433, 0.8998, 0.377], ["O", 0.1293, 0.1165, 0.5311], ["Hf", 0.6474, 0.1079, 0.0725], ["O", 0.1701, 0.3535, 0.8225], ["Ca", 0.9697, 0.7381, 0.3179], ["O", 0.9265, 0.5585, 0.413], ["O", 0.562, 0.7415, 0.7832], ["Ca", 0.332, 0.3614, 0.7216], ["O", 0.8031, 0.7742, 0.2205], ["O", 0.7607, 0.033, 0.1778], ["Hf", 0.7088, 0.6409, 0.8169], ["O", 0.5287, 0.9943, 0.0118], ["O", 0.8704, 0.0713, 0.4037], ["O", 0.5962, 0.514, 0.8577], ["O", 0.0703, 0.4312, 0.0157], ["O", 0.7321, 0.3091, 0.6486], ["O", 0.9598, 0.8918, 0.849], ["Ca", 0.8602, 0.388, 0.0037], ["O", 0.3673, 0.5518, 0.6266], ["O", 0.0844, 0.732, 0.969], ["O", 0.1988, 0.8781, 0.4878], ["O", 0.3092, 0.8737, 0.7285], ["O", 0.9093, 0.2851, 0.8202], ["Ca", 0.3993, 0.0773, 0.8665], ["Hf", 0.1772, 0.7604, 0.1156], ["Ca", 0.068, 0.5592, 0.8542], ["Hf", 0.182, 0.233, 0.4065], ["O", 0.2146, 0.9184, 0.0145], ["O", 0.648, 0.135, 0.4847], ["Ca", 0.693, 0.1746, 0.7929], ["Hf", 0.2392, 0.349, 0.9794], ["O", 0.1984, 0.358, 0.5536], ["Ca", 0.3755, 0.1974, 0.179], ["O", 0.56, 0.1747, 0.2101], ["Ca", 0.0409, 0.9797, 0.4146], ["O", 0.7394, 0.5555, 0.6499], ["O", 0.3341, 0.2809, 0.3594], ["O", 0.9478, 0.3236, 0.5605], ["Ca", 0.6836, 0.9706, 0.3559], ["Hf", 0.7022, 0.6757, 0.1296], ["O", 0.768, 0.3093, 0.3737], ["Ca", 0.8961, 0.1709, 0.2365], ["O", 0.0818, 0.6294, 0.1983], ["O", 0.0825, 0.8299, 0.6633], ["O", 0.5047, 0.8908, 0.3149], ["O", 0.1283, 0.0367, 0.782], ["O", 0.1073, 0.3875, 0.3529], ["O", 0.2005, 0.1985, 0.0715], ["Hf", 0.242, 0.7254, 0.598], ["O", 0.1791, 0.5948, 0.4915], ["O", 0.5548, 0.0291, 0.7449], ["O", 0.9327, 0.3759, 0.2019], ["Hf", 0.8132, 0.4637, 0.3139], ["Hf", 0.0536, 0.4744, 0.5135], ["Ca", 0.3943, 0.6451, 0.842], ["O", 0.996, 0.5247, 0.6699], ["O", 0.7315, 0.7407, 0.9715], ["O", 0.5064, 0.4461, 0.1066], ["Hf", 0.1381, 0.8502, 0.8409], ["O", 0.5379, 0.6871, 0.1704], ["O", 0.2942, 0.0185, 0.2438], ["Hf", 0.8059, 0.186, 0.5209]]}, "run_times": ["r²SCAN and HSE06 on the channel's crystal in our DFT code (8 atoms): 26 s on 16 vCPUs (Intel Xeon).", "melt, quench and vibrations of the glass with PET-MAD, 6 runs (105 atoms): 2,150 to 2,675 s each on 4 vCPUs (AMD EPYC).", "r²SCAN relaxation of the glass in our DFT code, 6 runs (105 atoms): 153 to 1,442 s each on 16 vCPUs (AMD EPYC, Intel Xeon).", "levels of the glass in our DFT code, once with HSE06 and twice with dielectric-dependent PBE0, 6 runs (105 atoms): 426 to 1,017 s each on 16 vCPUs (AMD EPYC, Intel Xeon).", "melt and quench of the insulator on the channel with PET-MAD, 10 runs (219 atoms): 526 to 1,757 s each on 16 vCPUs (AMD EPYC, Intel Xeon).", "r²SCAN relaxation of the stack in our DFT code, 10 runs (219 atoms): 156 to 546 s each on 16 vCPUs (AMD EPYC, Intel Xeon)."]}